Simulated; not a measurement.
{"formula": "Cs2BeO2", "space_group": "P2_1/c", "property": "band gap", "method": {"name": "HSE06, without phonons or spin–orbit coupling, but for the values that name the coupling", "program": "dft", "known_error": "In our tests on four oxides of alkali or alkaline-earth metals to which it gave over 4 eV, HSE06 was 1.0 to 1.7 eV narrower than the measured band gap."}, "notes": ["Coordinates of k are in the reciprocal axes of the conventional cell.", "In hindsight, the tests on four oxides probably overstate HSE06's error by about a fifth, since for Li₂O and CaO they set its indirect gap against a measured one that is probably direct. With its direct gaps for those two, HSE06 is about 0.8 to 1.35 eV too narrow."], "structure": {"cell": {"a": 8.245, "b": 6.071, "c": 11.909, "beta": 131.8}, "sites": [["Cs", "4e", 0.1182, 0.0432, 0.2242], ["Cs", "4e", 0.3037, 0.5897, 0.1213], ["Be", "4e", 0.4091, 0.0554, 0.0239], ["O", "4e", 0.2778, 0.1224, 0.0641], ["O", "4e", 0.3368, 0.5828, 0.3833]], "relaxed_in": "r²SCAN", "starting_structure": "a calculated one from the Materials Project"}, "values": {"band_gap_eV": 4.13, "gap_type": "indirect", "valence_top_at": "zone-boundary point k = (0.5, 0, 0)", "conduction_bottom_at": "Γ", "least_direct_gap_eV": 4.18, "least_direct_gap_at": "Γ", "band_gap_with_spin_orbit_eV": 4.12}, "ground_state": {"method": "r²SCAN", "program": "dft", "energy_above_hull_meV_per_atom": 0, "band_gap_eV": 3.34, "magnetic_order": "none"}, "notes_on_the_results": {"notes": ["The gap with spin–orbit coupling is HSE06's, less the 0.01 eV that the coupling takes from the gap in r²SCAN on this structure."]}, "run_times": {"this_property": ["HSE06 single point with band energies (20 atoms, 18 k-points, bands at 6 k-points): 21 s on 16 vCPUs (Intel Xeon).", "r²SCAN+SOC single point with band energies (20 atoms, 24 k-points, with a search for the band edges over many further k-points): 27 s on 16 vCPUs (Intel Xeon).", "Together these used 13 vCPU-minutes.", "Of these, the runs added for a study of the band edges with spin–orbit coupling (methods run: r²SCAN+SOC) used 7.2 vCPU-minutes.", "A calculation may also rest on runs that weren't added for it."]}}